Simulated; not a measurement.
{"material": "amorphous SiO₂/largely crystalline HfO₂ with an oxide layer of 50% Ta and 50% W, at 3.6×10¹⁴ cations/cm²", "family": "thinner and thicker dipole layers between amorphous silica and largely crystalline hafnia", "design": {"dopant": "W", "codopant": "Ta", "share": 50, "cations": 4}, "added_cations_1e14_per_cm2": {"Ta": 1.81, "W": 1.81}, "method": "Learned potentials made this structure. NEP89 quenched the two films, and PET-MAD relaxed them, and then, with every mass set to 25 u, melted the middle of the stack at 5000 K, held it at 3200 K for 4.5 ps, cooled it to 1400 K in 9 ps and then to 100 K, and relaxed it. r²SCAN at 500 eV (PAW, Γ point, dipole correction) then relaxed it for up to 12 steps, towards 0.12 eV/Å. Atoms tagged 0 stayed where the potentials put them, and those tagged 2 moved as one body. The undoped stacks' and crystalline oxides' values were calculated beforehand in the DFT code, with the same PAW files. A threshold shift is the vacuum step of a blank, which is the same stack with a layer of HfO₂, less this stack's. The blank's layer has as many cations as this one. What HSE06 adds to the blank is taken from a blank with eight. No cell was tested for whether bonds still join the silica to the hafnia.", "check_against_measurements": "At this dose the method failed its check. With La, Al and Y, mean shifts from the blank were 0.165 V off, where predicting no shift gives 0.166, though the three came out in the measured order. From the stack with no layer, which wasn't the check's zero, they were 0.05 V off. The measured values were interpolated or scaled from other doses, and the other elements and quantities are unchecked at this one. Measured with Ta alone, in other stacks: about +0.1 V from a cap of unknown dose (Sato et al., VLSI Symposium 2008). No measured shift was compared for W.", "limits": "There is no silicon channel, gate metal or fixed charge, and the layer was put at the interface by hand. The potentials have no explicit long-range electrostatics. PET-MAD's energies favour large dipoles more than r²SCAN's do, so it probably exaggerates differences between layers. The slab's free faces can set its gap. The melt's height is fixed by an assumed volume for each oxide, which the added thickness mostly repeats.", "note": "This is one small glass. Its step scatters from glass to glass by 0.6 to 1.2 V, depending on the layer, so only the mean of many is a prediction. A state's shares are as the DFT code divides it among the atoms, and another division would give other shares.", "zero_of_the_shifts": "The blank only adds HfO₂ to HfO₂, which should shift nothing, yet its vacuum step lies 0.21 ± 0.05 V from that of the stack with no layer, for an unknown cause. So the zero of these shifts is unsure by about that much, and those from the blank were mostly more negative than the measured ones. This layer's mean shift is negative from the blank and positive from the stack with no layer, so the calculation doesn't show which way it moves a threshold.", "threshold_shift_of_all_cells_V": {"mean": -0.165, "standard_error": 0.078, "cells": 126, "mean_from_the_stack_with_no_layer": 0.047}, "r2SCAN": {"vacuum_step_hafnia_less_silica_eV": 0.529, "slab_gap_eV": 2.204, "highest_filled_state_shares": {"Si": 0.0, "O": 0.94, "Hf": 0.06, "Ta": 0.0, "W": 0.0}, "lowest_empty_state_shares": {"Si": 0.01, "O": 0.39, "Hf": 0.01, "Ta": 0.08, "W": 0.5}, "threshold_shift_V": -1.028, "largest_force_left_eV_per_angstrom": 0.162, "dopants": {"Ta": {"effective_coordination_number": 4.82, "oxygen_bond_angstrom": 1.933, "share_of_its_oxygens_on_Si": 0.33, "share_of_its_oxygens_on_Hf": 0.44}, "W": {"effective_coordination_number": 4.56, "oxygen_bond_angstrom": 1.836, "share_of_its_oxygens_on_Si": 0.22, "share_of_its_oxygens_on_Hf": 0.56}}, "Si_O_Si_bridges": 44, "oxygens_on_one_Si": 8, "O_O_bonds": 0}, "structure_from_the_learned_potentials": {"cell_angstrom": [10.5, 10.5, 29.0], "elements": "Si O O Si Si Si Si O O Si Si O Si O O O O O O Si O O Si O O O O Si O Si O Si O O O O O O Si O O O Si O Si O Si Si O Si O Si Si O O Si O O O O O O O Si O Si O O O O O O O O O O Hf O O O O O O Hf Hf O Hf Hf Hf Hf O Hf O O Hf Hf Hf O O O O O O Hf Hf O O O O O O O Hf O O Hf O O O O O Hf O Hf O O O O O O O Hf O Hf O Hf Hf O O O Hf O Hf Hf O Ta O O W O O O O O Ta O O W O", "tags": "111001111100101010001101100110101000101010111000011100101001101101110101111211211211111112111211211121221121112122111221211122121221121121112211111111111111111", "positions_angstrom": [[1.133, 1.811, 13.502], [4.438, 4.465, 10.441], [3.735, 7.959, 11.449], [3.596, 3.694, 6.459], [5.059, 10.08, 8.279], [7.47, 4.901, 11.93], [4.478, 4.385, 12.06], [10.497, 9.745, 11.95], [0.609, 5.359, 14.022], [2.704, 6.759, 11.719], [6.963, 6.134, 8.046], [6.933, 4.547, 8.337], [9.255, 10.1, 10.96], [4.485, 0.013, 5.068], [4.167, 3.963, 15.361], [4.47, 0.942, 7.582], [1.871, 1.414, 12.135], [0.477, 1.61, 7.726], [4.698, 9.013, 7.131], [1.615, 8.083, 6.918], [4.078, 2.847, 12.46], [10.268, 5.825, 9.188], [4.222, 6.594, 6.412], [0.395, 4.512, 11.426], [7.762, 3.876, 10.678], [10.227, 4.294, 7.068], [6.672, 10.283, 8.445], [4.591, 9.279, 11.136], [10.44, 2.888, 13.389], [5.058, 1.201, 6.065], [5.991, 4.644, 12.604], [3.952, 9.093, 5.667], [9.9, 0.128, 9.568], [4.401, 7.62, 5.131], [2.312, 8.982, 5.708], [0.42, 6.954, 6.845], [3.445, 5.549, 12.551], [8.428, 6.353, 7.344], [4.357, 3.173, 9.446], [5.656, 6.439, 7.154], [1.524, 7.565, 12.513], [4.059, 3.789, 8.006], [3.414, 1.586, 11.642], [3.372, 2.045, 10.086], [7.208, 3.258, 9.264], [4.502, 2.638, 5.615], [7.608, 0.792, 7.546], [0.862, 3.185, 7.543], [8.03, 2.126, 8.418], [7.228, 7.791, 10.693], [6.194, 10.461, 13.652], [0.939, 5.02, 9.977], [9.959, 5.845, 7.584], [2.048, 3.235, 6.443], [8.563, 8.68, 10.628], [10.395, 0.1, 7.98], [6.816, 7.197, 9.253], [1.39, 3.783, 8.97], [3.802, 5.15, 5.81], [4.307, 9.656, 9.597], [4.122, 0.146, 11.892], [8.996, 0.065, 7.117], [8.718, 4.757, 12.952], [7.453, 0.897, 13.261], [0.916, 9.347, 7.718], [10.292, 4.443, 12.931], [5.818, 2.486, 9.553], [6.12, 8.805, 11.305], [6.688, 1.162, 6.23], [2.105, 6.091, 10.36], [2.917, 7.122, 7.326], [7.478, 6.475, 11.583], [4.049, 10.135, 19.746], [1.346, 3.49, 19.32], [9.219, 7.424, 20.199], [6.844, 0.133, 23.932], [7.575, 2.71, 18.163], [0.122, 10.442, 16.751], [8.774, 5.909, 22.292], [0.534, 2.878, 16.319], [3.008, 10.083, 17.123], [10.038, 3.869, 21.55], [8.252, 0.603, 11.829], [7.964, 9.421, 18.39], [6.38, 3.488, 15.307], [8.02, 0.538, 17.123], [6.482, 10.3, 15.66], [5.022, 8.422, 19.123], [0.243, 2.217, 20.502], [5.372, 5.709, 22.801], [1.335, 8.312, 19.517], [5.78, 2.053, 20.921], [8.521, 4.746, 18.168], [3.684, 9.301, 22.76], [2.294, 6.687, 18.794], [10.388, 5.851, 20.973], [7.711, 7.487, 21.585], [4.084, 2.324, 19.703], [6.311, 1.352, 18.949], [1.86, 5.025, 16.699], [6.756, 4.711, 23.775], [5.065, 8.787, 15.384], [0.476, 7.41, 22.055], [5.604, 9.752, 22.741], [10.479, 4.153, 17.888], [9.717, 9.893, 19.173], [7.518, 2.576, 21.842], [6.169, 6.115, 20.926], [0.468, 5.826, 18.954], [3.638, 7.459, 20.326], [2.096, 2.372, 21.676], [8.142, 8.154, 16.922], [2.848, 0.444, 21.504], [6.17, 7.78, 22.912], [9.538, 2.471, 18.811], [7.768, 6.159, 16.918], [6.206, 6.643, 18.139], [6.49, 0.165, 21.124], [4.73, 3.996, 21.778], [8.36, 0.364, 14.569], [3.618, 6.441, 23.303], [2.975, 3.856, 20.68], [8.17, 2.87, 16.152], [4.501, 0.975, 18.142], [8.653, 9.167, 22.203], [9.997, 0.701, 21.647], [1.29, 7.748, 16.96], [9.009, 2.296, 23.881], [2.64, 6.898, 15.054], [1.945, 5.535, 21.269], [4.564, 1.187, 22.328], [9.607, 1.305, 15.878], [2.29, 2.422, 14.465], [8.286, 0.825, 22.762], [5.789, 9.68, 17.698], [10.284, 9.134, 21.014], [8.41, 3.952, 22.976], [6.783, 3.62, 19.83], [1.537, 0.714, 19.696], [6.857, 8.533, 19.891], [2.568, 7.568, 22.059], [1.563, 9.499, 21.808], [1.194, 9.883, 18.255], [5.646, 5.059, 19.181], [9.932, 5.793, 16.388], [0.9, 9.094, 13.467], [5.515, 1.425, 16.183], [7.02, 5.357, 15.313], [0.853, 6.57, 15.536], [0.434, 0.539, 14.194], [3.756, 7.586, 17.635], [2.507, 9.437, 14.35], [6.051, 3.91, 17.384], [3.645, 5.078, 19.089], [3.366, 8.554, 15.925], [7.06, 2.426, 13.64], [3.116, 2.359, 17.258], [2.592, 3.416, 15.99], [10.453, 7.971, 14.652]]}, "structure_after_r2SCAN": {"cell_angstrom": [10.5, 10.5, 29.0], "elements": "Si O O Si Si Si Si O O Si Si O Si O O O O O O Si O O Si O O O O Si O Si O Si O O O O O O Si O O O Si O Si O Si Si O Si O Si Si O O Si O O O O O O O Si O Si O O O O O O O O O O Hf O O O O O O Hf Hf O Hf Hf Hf Hf O Hf O O Hf Hf Hf O O O O O O Hf Hf O O O O O O O Hf O O Hf O O O O O Hf O Hf O O O O O O O Hf O Hf O Hf Hf O O O Hf O Hf Hf O Ta O O W O O O O O Ta O O W O", "tags": "111001111100101010001101100110101000101010111000011100101001101101110101111211211211111112111211211121221121112122111221211122121221121121112211111111111111111", "positions_angstrom": [[1.258, 1.527, 13.446], [4.496, 4.404, 10.43], [3.68, 7.959, 11.472], [3.596, 3.694, 6.459], [5.059, 10.08, 8.279], [7.545, 4.75, 11.932], [4.57, 4.279, 12.045], [10.624, 9.412, 11.989], [0.644, 4.92, 13.953], [2.773, 6.651, 11.724], [6.963, 6.134, 8.046], [6.933, 4.547, 8.337], [9.416, 9.839, 10.981], [4.485, 0.013, 5.068], [4.483, 3.218, 15.504], [4.47, 0.942, 7.582], [2.011, 1.167, 12.076], [0.477, 1.61, 7.726], [4.698, 9.013, 7.131], [1.615, 8.083, 6.918], [4.121, 2.759, 12.418], [10.287, 5.829, 9.186], [4.222, 6.594, 6.412], [0.374, 4.359, 11.356], [7.831, 3.803, 10.631], [10.227, 4.294, 7.068], [6.672, 10.283, 8.445], [4.664, 9.187, 11.134], [10.505, 2.506, 13.19], [5.058, 1.201, 6.065], [6.089, 4.438, 12.588], [3.952, 9.093, 5.667], [9.97, 0.01, 9.594], [4.401, 7.62, 5.131], [2.312, 8.982, 5.708], [0.42, 6.954, 6.845], [3.608, 5.496, 12.53], [8.428, 6.353, 7.344], [4.375, 3.13, 9.427], [5.656, 6.439, 7.154], [1.534, 7.244, 12.587], [4.059, 3.789, 8.006], [3.526, 1.475, 11.601], [3.417, 1.974, 10.052], [7.21, 3.249, 9.24], [4.502, 2.638, 5.615], [7.608, 0.792, 7.546], [0.862, 3.185, 7.543], [8.03, 2.126, 8.418], [7.304, 7.645, 10.724], [6.447, 9.761, 13.743], [0.935, 4.989, 9.979], [9.959, 5.845, 7.584], [2.048, 3.235, 6.443], [8.669, 8.464, 10.566], [10.395, 0.1, 7.98], [6.802, 7.103, 9.299], [1.39, 3.783, 8.97], [3.802, 5.15, 5.81], [4.353, 9.582, 9.598], [4.362, 0.107, 11.876], [8.996, 0.065, 7.117], [8.755, 4.452, 12.949], [7.622, 0.311, 13.352], [0.916, 9.347, 7.718], [10.314, 4.078, 12.843], [5.837, 2.45, 9.512], [6.161, 8.629, 11.295], [6.688, 1.162, 6.23], [2.146, 5.996, 10.373], [2.917, 7.122, 7.326], [7.567, 6.334, 11.627], [4.358, 9.122, 19.816], [1.624, 2.473, 19.374], [9.544, 6.332, 20.254], [7.172, -0.964, 23.959], [7.843, 1.723, 18.174], [0.415, 9.643, 16.678], [9.102, 4.812, 22.319], [0.79, 2.11, 16.359], [3.238, 9.186, 17.223], [10.366, 2.772, 21.578], [8.361, 0.236, 11.872], [8.017, 8.811, 18.622], [6.653, 2.821, 15.448], [8.296, -0.282, 17.108], [6.77, 9.392, 15.706], [5.265, 7.389, 19.115], [0.549, 1.137, 20.513], [5.699, 4.612, 22.828], [1.628, 7.293, 19.465], [6.104, 0.968, 20.959], [8.777, 3.874, 18.234], [4.012, 8.203, 22.787], [2.615, 5.601, 18.824], [10.71, 4.754, 21.038], [8.038, 6.39, 21.613], [4.453, 1.318, 19.678], [6.719, 0.204, 18.998], [2.216, 4.194, 16.973], [7.084, 3.613, 23.803], [5.21, 7.972, 15.351], [0.804, 6.313, 22.083], [5.932, 8.654, 22.768], [10.734, 3.238, 17.974], [9.918, 8.898, 19.215], [7.846, 1.478, 21.869], [6.526, 5.009, 20.978], [0.763, 4.852, 19.032], [3.942, 6.383, 20.332], [2.424, 1.275, 21.704], [8.226, 7.471, 17.108], [3.176, -0.653, 21.531], [6.497, 6.682, 22.939], [9.815, 1.498, 18.809], [8.076, 5.462, 17.13], [6.381, 5.63, 18.212], [6.817, -0.932, 21.152], [5.058, 2.899, 21.806], [8.663, -0.292, 14.523], [3.945, 5.343, 23.331], [3.284, 2.771, 20.718], [8.432, 2.076, 16.19], [4.738, -0.013, 18.128], [8.98, 8.069, 22.23], [10.324, -0.396, 21.674], [1.389, 7.154, 16.881], [9.336, 1.199, 23.908], [2.708, 6.088, 15.108], [2.272, 4.438, 21.296], [4.892, 0.089, 22.355], [9.889, 0.572, 15.927], [2.379, 2.231, 14.372], [8.614, -0.272, 22.789], [5.957, 8.711, 17.713], [10.616, 8.039, 21.028], [8.738, 2.855, 23.004], [7.096, 2.533, 19.868], [1.817, -0.35, 19.717], [7.093, 7.463, 19.908], [2.895, 6.471, 22.086], [1.89, 8.402, 21.835], [1.33, 8.889, 18.24], [5.952, 4.004, 19.273], [10.221, 5.059, 16.456], [0.905, 8.708, 13.612], [5.77, 0.441, 16.311], [7.312, 4.659, 15.536], [0.886, 6.043, 15.484], [0.707, 0.2, 14.185], [3.907, 6.637, 17.595], [2.517, 8.754, 14.54], [6.278, 2.886, 17.482], [3.964, 4.031, 19.154], [3.532, 7.73, 15.958], [7.148, 1.81, 13.742], [3.358, 1.412, 17.163], [2.882, 2.706, 16.092], [10.434, 7.449, 14.688]]}, "run_times": ["melt and quench of 2 cells with the learned potential PET-MAD, 64 runs (159 atoms): 2,509 to 5,052 s each on 4 vCPUs (AMD EPYC, Intel Xeon).", "r²SCAN relaxation, 128 runs (159 atoms): 104 to 680 s each on 16 vCPUs (AMD EPYC, Intel Xeon).", "HSE06 single point, 4 runs (159 atoms): 399 to 726 s each on 16 vCPUs (AMD EPYC)."]}